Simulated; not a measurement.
{"formula": "LiFe(PO4)(OH)", "space_group": "P-1", "property": "magnetocrystalline anisotropy and orbital moments", "method": {"name": "r²SCAN with spin–orbit coupling, in the projected form, by second variation, without the spins' canting", "program": "dft", "known_error": "On insulators with first-row d³ or high-spin d⁵ ions in our tests, it missed the measured anisotropy by up to 0.35 meV per magnetic atom. On eight of those in the DFT code, second variation missed by up to 0.13 meV, which was half of that crystal's measured value, and gave the wrong sign for one with a tiny anisotropy. r²SCAN has no unique form for spins that can tilt. On 60 random magnets with small cells, in the DFT code but with older PAW data and coarser k-meshes, the spin–orbit part in its multicollinear form, which we trust less, differed from the projected form's by a median of 21%, and had the other sign for 6."}, "notes": ["The anisotropy is for 0 K, and includes the dipolar energy. We haven't tested the orbital moments against measurements.", "The remaining notes are on the crystal's structure and ground state.", "In our tests on oxides, the gap in r²SCAN with a U missed measured ones by 0.5 eV on average, and was about as often too wide as too narrow.", "r²SCAN+U can choose the wrong magnetic order, or give one to a crystal that really has none."], "caution": "Some of these results are doubtful; see the notes after them.", "values": {"anisotropy_constant_MJ_per_m3": 0.13, "anisotropy_energy_meV_per_magnetic_atom": 0.069, "easy_axis": "[1 0.83 0.37]", "hard_axis": "[0.01 0.09 1]", "direction_is_clear_of_the_known_error": false, "orbital_moments_μB": {"spins along [1 0.83 0.37]": {"Fe1": 0.015, "Fe2": 0.014}, "spins along [−0.87 1 −0.04]": {"Fe1": 0.014, "Fe2": 0.014}}}, "structure": {"cell": {"a": 5.111, "b": 5.358, "c": 7.305, "alpha": 106.32, "beta": 109.22, "gamma": 97.92}, "sites": [["Li", "2i", 0.2532, 0.6068, 0.1747], ["Fe", "1a", 0, 0, 0], ["Fe", "1b", 0, 0, 0.5], ["H", "2i", 0.3574, 0.0675, 0.3451], ["P", "2i", 0.3239, 0.6357, 0.77], ["O", "2i", 0.1131, 0.6543, 0.8815], ["O", "2i", 0.1611, 0.9537, 0.2775], ["O", "2i", 0.2665, 0.7856, 0.6164], ["O", "2i", 0.314, 0.34, 0.665], ["O", "2i", 0.3674, 0.2448, 0.0667]], "relaxed_in": "r²SCAN+U (U = 2.5 eV on Fe)", "starting_structure": "a measured one from the Crystallography Open Database"}, "ground_state": {"method": "r²SCAN+U", "program": "dft", "energy_above_hull_meV_per_atom": 0, "magnetic_order": "antiferromagnetic"}, "notes_on_the_results": {"notes": ["In the calculated order, spins are opposed in all of the Fe1–Fe2 pairs at 3.65 Å and in all of the Fe1–Fe1 pairs at 5.11 Å. An element's sites are numbered as they come in the structure. The real crystal's pattern can be another.", "Spin–orbit coupling is added to the collinear state by second variation. In r²SCAN the spin moments within atomic spheres are Fe1 ±3.93, Fe2 ±3.99, O1 ±0.06, O3 ±0.07, O4 ±0.07, O5 ±0.09 μB. This calculation leaves out the U, so its moments and gap differ from the ground state's. Without spin–orbit coupling, and on a rough k-mesh, the gap is about 2.0 eV.", "The easiest direction comes out as [1 0.83 0.37]. Spins along [−0.87 1 −0.04] cost 0.069 meV per magnetic atom more, and along [0.01 0.09 1], the hardest, 0.108. The barrier between the first two is K = 0.126 MJ/m³. In our tests on insulators semilocal functionals have missed by as much as this K, so which direction is easiest is in some doubt.", "In meV per magnetic atom, the energy along [−0.87 1 −0.04] less that along [1 0.83 0.37] is made of +0.065 from spin–orbit coupling in second variation and +0.004 from the dipolar fields between the atoms (without a sample's shape). Half the change in each element's spin–orbit energy is Li +0.000, Fe +0.061, H +0.000, P +0.001, O +0.004. That splits what two elements cause together equally between them, and would add up to the first part if second order were exact.", "Orbital moments are means over a site's atoms, projected on orthogonalised (Löwdin) atomic orbitals, in second variation, and positive where parallel to the atom's spin.", "The dipolar part is summed over the spin density of the run without spin–orbit coupling. It leaves out each atom's field on itself, taking an atom to be all the points that lie nearest to it. With touching spheres as the atoms, it would be +0.000 meV per magnetic atom, in place of +0.004.", "In its projected form, r²SCAN sees the spin density only along the direction that is being tested, so a tilt of the spins away from that direction has no exchange field. Symmetry lets the spins cant when they lie along some of these directions. The projected form leaves out the energy of that canting, which can exceed the whole anisotropy, and reverse its sign. Second variation in the multicollinear form, which includes canting but can also give an ion a false anisotropy, above all one of spin ½, would make the whole energy along [−0.87 1 −0.04] less that along [1 0.83 0.37] +0.174 meV per magnetic atom, in place of +0.069.", "The finest k-mesh has 288 points, with a smearing of 0.05 eV. The directions are compared by their free energies at that smearing. The PAW data and the cutoff, of 594 eV, are the defaults of the DFT code."]}, "run_times": {"this_property": ["r²SCAN single point (36 atoms, 36 k-points, spin-polarised): 28 s on 8 vCPUs (Intel Xeon).", "NumPy and SciPy, dipolar sum over the spin density: 28 s on 8 vCPUs (Intel Xeon).", "r²SCAN single point with force-theorem magnetic anisotropy, continued from the converged state, 2 runs (36 atoms, 36 k-points, 288-point k-mesh for the non-self-consistent bands, spin-polarised): 7.9 to 11 min each on 8 vCPUs (Intel Xeon).", "Together these used 2.6 vCPU-hours."]}}